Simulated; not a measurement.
{"formula": "Eu2W3O12", "space_group": "C2/c", "property": "formation and cohesive energy", "units": {"formation energy": "eV per atom", "cohesive energy": "eV per atom"}, "notes": ["The measured volume is a single paper's, mostly at room temperature, and other papers' can differ from it by 1 or 2%.", "These energies are for 0 K, without zero-point motion, and without spin–orbit coupling unless their method names it.", "The starting structure is a measured one from the Crystallography Open Database, with 34 atoms in the primitive cell.", "The ground states with a U are in PBE+U (U = 6.2 eV on W).", "Each ground state has the lowest of a few collinear magnetic orders, which needn't be the real crystal's.", "A method without structure_from relaxed the crystal itself. Its time sums all of its runs on this crystal, with any search of magnetic orders. A method with structure_from starts from that ground state, whose runs its time leaves out, and so does one with relaxed_again_from, which then relaxes the crystal by its own method. Runs on elements and free atoms, which many crystals share, are mostly left out too. Machines differ, so like runs' times can differ severalfold. K-points are counted before symmetry."], "notes_on_several_methods": [{"methods": ["LDA", "BLYP", "PBE", "PBEsol", "revPBE", "RPBE", "PBE+D3", "revPBE+D3"], "note": "The ground state's runs didn't search the filling of the open d or f shell, so a state of lower energy, perhaps with a gap, may have been missed."}], "calculated": {"the local density approximation": [{"method": "LDA", "program": "dft", "notes": ["Its PAW files were made for PBE, and in tests two programs' LDA formation energies typically differed by 0.01 eV per atom, and by 0.02 in oxides."], "values": {"formation energy": -2.739}, "volume_above_measured_percent": -5.0, "magnetic_order": "ferromagnetic", "vCPU_hours": 186, "longest_run": "LDA single point (136 atoms, 24 k-points, spin-polarised, light settings): 2.5 h on 32 vCPUs (Intel Xeon)"}], "GGAs": [{"method": "BLYP", "program": "dft", "values": {"formation energy": -2.615}, "volume_above_measured_percent": 9.9, "magnetic_order": "ferromagnetic, undecided", "vCPU_hours": 12, "longest_run": "BLYP relaxation (34 atoms, 96 k-points, spin-polarised, 12 steps): 15 min on 16 vCPUs (Intel Xeon)"}, {"method": "PBE", "program": "dft", "values": {"formation energy": -2.443}, "volume_above_measured_percent": 5.5, "magnetic_order": "ferromagnetic, undecided", "vCPU_hours": 11, "longest_run": "PBE relaxation (34 atoms, 96 k-points, spin-polarised, 12 steps): 12 min on 16 vCPUs (Intel Xeon)"}, {"method": "PBEsol", "program": "dft", "values": {"formation energy": -2.485}, "volume_above_measured_percent": 0.0, "magnetic_order": "ferromagnetic", "vCPU_hours": 11, "longest_run": "PBEsol relaxation (34 atoms, 96 k-points, spin-polarised, 10 steps): 10 min on 16 vCPUs (Intel Xeon)"}, {"method": "revPBE", "program": "dft", "values": {"formation energy": -2.306}, "volume_above_measured_percent": 9.9, "magnetic_order": "ferromagnetic", "vCPU_hours": 73, "longest_run": "revPBE relaxation (136 atoms, 54 k-points, spin-polarised, 9 steps): 95 min on 32 vCPUs (Intel Xeon)"}, {"method": "RPBE", "program": "dft", "values": {"formation energy": -2.305}, "volume_above_measured_percent": 11.6, "magnetic_order": "ferromagnetic", "vCPU_hours": 123, "longest_run": "RPBE relaxation (136 atoms, 24 k-points, spin-polarised, 8 steps): 4.8 h on 16 vCPUs (AMD EPYC)"}], "GGAs with dispersion forces": [{"method": "PBE+D3", "program": "dft", "caution": "Some of these results are doubtful; see the notes after them.", "values": {"formation energy": -2.46}, "volume_above_measured_percent": 3.0, "magnetic_order": "ferromagnetic, undecided", "vCPU_hours": 13, "longest_run": "PBE+D3 single point (68 atoms, 120 k-points, spin-polarised): 15 min on 16 vCPUs (Intel Xeon)", "notes_on_the_results": {"notes": ["D3's coefficients change steeply with this crystal's size, which may have given it a false cell, energy, modulus or magnetic order."]}}, {"method": "revPBE+D3", "program": "dft", "caution": "Some of these results are doubtful; see the notes after them.", "values": {"formation energy": -2.35}, "volume_above_measured_percent": 3.2, "magnetic_order": "ferromagnetic, undecided", "vCPU_hours": 11, "longest_run": "revPBE+D3 relaxation (34 atoms, 96 k-points, spin-polarised, 17 steps): 11 min on 16 vCPUs (AMD EPYC)", "notes_on_the_results": {"notes": ["D3's coefficients change steeply with this crystal's size, which may have given it a false cell, energy, modulus or magnetic order."]}}], "meta-GGAs": [{"method": "r²SCAN", "program": "dft", "values": {"formation energy": -2.65, "cohesive energy": 6.32}, "volume_above_measured_percent": 0.6, "magnetic_order": "ferromagnetic, undecided", "vCPU_hours": 13, "longest_run": "r²SCAN relaxation (34 atoms, 45 k-points, spin-polarised, 10 steps): 7.8 min on 16 vCPUs (AMD EPYC)"}, {"method": "r²SCAN+D3", "program": "dft", "values": {"formation energy": -2.66}, "volume_above_measured_percent": -0.8, "magnetic_order": "ferromagnetic, undecided", "vCPU_hours": 12, "longest_run": "r²SCAN+D3 relaxation (34 atoms, 45 k-points, spin-polarised, 12 steps): 6.2 min on 16 vCPUs (AMD EPYC)"}, {"method": "r²SCAN+D4", "program": "dft", "values": {"formation energy": -2.683}, "volume_above_measured_percent": -0.6, "magnetic_order": "ferromagnetic, undecided", "vCPU_hours": 59, "longest_run": "r²SCAN+D4 single point (136 atoms, 30 k-points, spin-polarised): 58 min on 32 vCPUs (AMD EPYC)"}, {"method": "r²SCAN+rVV10", "program": "dft", "values": {"formation energy": -2.686, "cohesive energy": 6.46}, "volume_above_measured_percent": -1.4, "magnetic_order": "ferromagnetic, undecided", "vCPU_hours": 15, "longest_run": "r²SCAN+rVV10 relaxation (34 atoms, 45 k-points, spin-polarised, 11 steps): 8.6 min on 16 vCPUs (AMD EPYC)"}, {"method": "r²SCAN+rVV10, corrected for spin–orbit coupling", "program": "dft", "structure_from": "r²SCAN+rVV10", "spin_orbit_shift_from": {"formation energy": "r²SCAN+rVV10+SOC"}, "values": {"formation energy": -2.685}, "vCPU_hours": 2.0, "longest_run": "r²SCAN+rVV10+SOC single point with band energies (34 atoms, 30 k-points, bands at 17 k-points): 7.4 min on 16 vCPUs (AMD EPYC)"}, {"method": "r²SCAN, corrected for spin–orbit coupling", "program": "dft", "structure_from": "r²SCAN", "spin_orbit_shift_from": {"formation energy": "r²SCAN+SOC"}, "values": {"formation energy": -2.649}, "vCPU_hours": 6.2, "longest_run": "r²SCAN+SOC single point with band energies (34 atoms, 30 k-points, bands at 20 k-points): 23 min on 16 vCPUs (Intel Xeon)"}], "functionals with a Hubbard U": [{"method": "PBE+U", "program": "dft", "is_fitted_to_such_measurements": true, "notes": ["The reference energies of O₂, F₂, Cl₂ and each metal with a U, and most values of U, were fitted to measured formation enthalpies, which may have included this crystal's."], "values": {"formation energy": -2.563}, "volume_above_measured_percent": 5.6, "magnetic_order": "ferromagnetic", "vCPU_hours": 12, "longest_run": "PBE+U relaxation (34 atoms, 96 k-points, spin-polarised, 8 steps): 12 min on 16 vCPUs (Intel Xeon)"}], "hybrid functionals": [{"method": "B3LYP", "program": "dft", "values": {"formation energy": -2.676}, "volume_above_measured_percent": 5.1, "magnetic_order": "ferromagnetic, undecided", "vCPU_hours": 243, "longest_run": "B3LYP relaxation (68 atoms, 4 k-points, spin-polarised, 10 steps): 4.8 h on 32 vCPUs (AMD EPYC)", "notes_on_the_results": {"notes": ["Its formation energy is from distorted bcc Eu (space group Cmme, antiferromagnetic in the lowest state that our search found in B3LYP), bcc W (space group Im-3m) and O₂ molecules."]}}, {"method": "HSE06", "program": "dft", "values": {"formation energy": -2.472}, "volume_above_measured_percent": 1.6, "magnetic_order": "ferromagnetic, undecided", "vCPU_hours": 215, "longest_run": "HSE06 relaxation (68 atoms, 4 k-points, spin-polarised, 8 steps): 3.8 h on 32 vCPUs (Intel Xeon)", "notes_on_the_results": {"notes": ["Its formation energy is from distorted bcc Eu (space group Cmme, antiferromagnetic in the lowest state that our search found in HSE06), bcc W (space group Im-3m) and O₂ molecules."]}}, {"method": "HSE06+D3", "program": "dft", "caution": "Some of these results are doubtful; see the notes after them.", "values": {"formation energy": -2.457}, "volume_above_measured_percent": -2.0, "magnetic_order": "ferromagnetic, undecided", "vCPU_hours": 173, "longest_run": "HSE06+D3 relaxation (68 atoms, 4 k-points, spin-polarised, 8 steps): 3.1 h on 32 vCPUs (Intel Xeon)", "notes_on_the_results": {"notes": ["Its formation energy is from distorted bcc Eu (space group Cmme, antiferromagnetic in the lowest state that our search found in HSE06+D3), bcc W (space group Im-3m) and O₂ molecules.", "D3's coefficients change steeply with this crystal's size, which may have given it a false cell, energy, modulus or magnetic order."]}}, {"method": "HSEsol", "program": "dft", "values": {"formation energy": -2.531}, "volume_above_measured_percent": -1.9, "magnetic_order": "ferromagnetic, undecided", "vCPU_hours": 163, "longest_run": "HSEsol relaxation (68 atoms, 4 k-points, spin-polarised, 10 steps): 2.6 h on 32 vCPUs (AMD EPYC)", "notes_on_the_results": {"notes": ["Its formation energy is from distorted bcc Eu (space group Cmme, antiferromagnetic in the lowest state that our search found in HSEsol), bcc W (space group Im-3m) and O₂ molecules."]}}, {"method": "PBE0", "program": "dft", "values": {"formation energy": -2.486}, "volume_above_measured_percent": 1.5, "magnetic_order": "ferromagnetic, undecided", "vCPU_hours": 275, "longest_run": "PBE0 relaxation (68 atoms, 4 k-points, spin-polarised, 8 steps): 3.7 h on 32 vCPUs (Intel Xeon)", "notes_on_the_results": {"notes": ["Its formation energy is from distorted bcc Eu (space group Cmme, antiferromagnetic in the lowest state that our search found in PBE0), bcc W (space group Im-3m) and O₂ molecules."]}}, {"method": "r²SCAN0", "program": "dft", "values": {"formation energy": -2.621}, "volume_above_measured_percent": -0.6, "magnetic_order": "ferromagnetic, undecided", "vCPU_hours": 178, "longest_run": "r²SCAN0 relaxation (68 atoms, 4 k-points, spin-polarised, 9 steps): 2.3 h on 32 vCPUs (AMD EPYC)", "notes_on_the_results": {"notes": ["Its formation energy is from distorted bcc Eu (space group Cmme, antiferromagnetic in the lowest state that our search found in r²SCAN0), bcc W (space group Im-3m) and O₂ molecules."]}}, {"method": "r²SCANh", "program": "dft", "values": {"formation energy": -2.638}, "volume_above_measured_percent": 0.0, "magnetic_order": "ferromagnetic, undecided", "vCPU_hours": 96, "longest_run": "r²SCANh relaxation (34 atoms, 8 k-points, spin-polarised, 7 steps): 84 min on 16 vCPUs (Intel Xeon)", "notes_on_the_results": {"notes": ["Its formation energy is from distorted bcc Eu (space group Cmme, antiferromagnetic in the lowest state that our search found in r²SCANh), bcc W (space group Im-3m) and O₂ molecules."]}}, {"method": "HSE06, corrected for spin–orbit coupling", "program": "dft", "structure_from": "HSE06", "spin_orbit_shift_from": {"formation energy": "r²SCAN+SOC"}, "values": {"formation energy": -2.472}, "vCPU_hours": 2.6, "longest_run": "r²SCAN+SOC single point with band energies (34 atoms, 30 k-points, bands at 20 k-points): 9.8 min on 16 vCPUs (AMD EPYC)", "notes_on_the_results": {"notes": ["Its formation energy is from distorted bcc Eu (space group Cmme, antiferromagnetic in the lowest state that our search found in HSE06), bcc W (space group Im-3m) and O₂ molecules."]}}]}}